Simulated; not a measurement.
{"step": "cyclo[CH(O)CH2CHCHCHCH]* → cyclo[CCHCH2CH(O)CHCH]* + H*", "face": "Ru(10-15)", "about": "Part of a network of reactions for the thermal atomic layer deposition of Ru on itself. The slab was cut from the crystal at rev-vdW-DF2's lattice (a = 2.711, c = 4.276 Å), and is 7.2 Å thick, with its lowest 50% of atoms held. It has narrow (0001) terraces, between steps of both close-packed sorts. In rev-vdW-DF2's tests of this slab with Cl, CO and an adatom, a finer k-mesh than the energies' moved an energy of adsorption by up to 0.01 eV (0.6%), a wider cell (where the site was the same) by 0.01 eV (0.6%), and more held layers by 0.13 eV (7.0%), where the percentages are of those energies' mean size.", "method": "Plane-wave PAW DFT in our DFT code. rev-vdW-DF2 made the structures and vibrations, from starts that learned potentials proposed, and r²SCAN+rVV10, optB88-vdW and RPBE are single points on those structures. optB88-vdW is close kin to rev-vdW-DF2, so their agreement shows little, and RPBE has no dispersion, so it binds large fragments too weakly. A star marks what is adsorbed. Each fragment is alone in its cell on a clean face, where a film that grows is crowded and rough. Energies are electronic, with no zero-point energy unless they say so. The slab is Ru80, with its lowest 40 atoms held, in a cell of 1.35 nm² by 25 Å, with a dipole correction. Its k-mesh is 2×2 shifted for structures and 3×3 for energies, which are extrapolated from a Gaussian smearing of 0.2 eV. Each energy had a search for lower electronic states. rev-vdW-DF2's also tested for a magnet, and the other methods have spin only where it found one. Wavenumbers are with the slab held still, so by the reduced mass the stretch of a bond to one of its atoms is too low, by up to about half where that atom is much the lighter. Reactants and products are each at their lowest found, and apart, from runs that aren't among those timed here. Atoms count as bonded within 1.22 times the sum of their covalent radii plus 0.1 Å, and hollows of different stacking aren't told apart.", "search": "The learned potential PET-MAD began 18 scans and 40 guesses with the bonds half made, and refined the lowest, which it also tried at 24 other places. Another learned potential climbed from 32 copies of the lowest tops. DFT tried 3 of the lowest paths, and a lower one may exist. Moves between sites and conformers are taken to be faster than the step. One calculator jumped between all these structures, which is the likely cause of any warning on its trajectory's energy.", "known_errors": ["Against 15 barriers of small molecules on Ru, Rh, Ir and NiAl, derived from measurements (three are those of functionals that match molecular beams, one of them RPBE), the mean absolute error was 0.41 eV (46% of the mean size) in rev-vdW-DF2, 0.50 (55%) in r²SCAN+rVV10, 0.35 (39%) in optB88-vdW and 0.16 (18%) in RPBE. On average rev-vdW-DF2 put the 7 from the gas 0.56 eV (77%) too low, the 5 splittings on the surface 0.29 eV (31%) too low and the 3 recombinations 0.28 eV (22%) too high. In rev-vdW-DF2, 29 differences between them of over 0.2 eV (0.87 on average) were 58% off, and 86% had the right sign. So rev-vdW-DF2 missed our pass mark (0.2 eV and 25%, with differences under 50% off and 85% right in sign). RPBE met it. Trends between faces are barely tested. No measured case had a halogen, a precursor or a large ligand, or was on Mo or a silicide.", "A random 162 steps were searched again on PET-MAD alone, about three times as hard and from another seed. In rev-vdW-DF2 its top was over 0.1 eV lower (about 14% of a typical barrier) in 24, and that much higher in 11. Only 10 of the lower ones were converged saddles that lead to the products, and those were at most 0.5 eV lower.", "As a test of the program alone, VASP made r²SCAN+rVV10 single points on the same structures for 1099 steps of smaller fragments without spin. Its barriers differed from our DFT code's by a mean 0.004 eV (0.6% of their mean size), and by at most 0.03."], "outcome": "The top is a saddle that was converged on DFT's forces, with a negative curvature along its mode. DFT relaxations from its two sides gave the structures before and after it. Those could stop at 0.05 eV/Å, so either may be a shelf and no true minimum.", "top_above_the_reactants_eV": {"rev-vdW-DF2": 0.8, "r²SCAN+rVV10": 0.84, "optB88-vdW": 0.91, "RPBE": 0.73, "range": "0.18 eV, 22% of their mean size (0.11 eV without RPBE)"}, "reaction_energy_eV": {"rev-vdW-DF2": 0.12, "r²SCAN+rVV10": 0.03, "optB88-vdW": 0.24, "RPBE": 0.34, "range": "0.31 eV, 170% of their mean size (0.21 eV without RPBE)", "signs": "too near zero to tell"}, "rates": {"about": "By transition-state theory, at kT/h over the highest in free energy of the top and the two sides, with no tunnelling, diffusion or count of equivalent paths. Where two fragments meet, a constant is per site, and is to be multiplied by both coverages. The adsorbate's atoms vibrate harmonically on a rigid slab, with imaginary modes and those under 50 cm⁻¹ raised to that, which understates the entropy of what is loosely bound.", "°C": [200, 300, 400], "forward": {"rev-vdW-DF2_zero_point_change_to_the_top_eV": -0.17, "rev-vdW-DF2_prefactor_over_the_top_at_300_°C_per_s": "8.8e+12", "log10_rate_constant_per_s": {"rev-vdW-DF2": [6.2, 7.5, 8.4], "r²SCAN+rVV10": [5.7, 7.1, 8.0], "optB88-vdW": [5.1, 6.5, 7.5], "RPBE": [7.0, 8.1, 8.9], "range": [1.9, 1.6, 1.4], "range_without_RPBE": [1.1, 1.0, 0.9]}}, "backward": {"rev-vdW-DF2_zero_point_change_to_the_top_eV": 0.03, "rev-vdW-DF2_prefactor_over_the_top_at_300_°C_per_s": "1.2e+13", "log10_rate_constant_per_s": {"rev-vdW-DF2": [5.5, 6.8, 7.8], "r²SCAN+rVV10": [4.0, 5.6, 6.8], "optB88-vdW": [5.7, 7.0, 7.9], "RPBE": [8.6, 9.4, 10.0], "range": [4.6, 3.8, 3.2], "range_without_RPBE": [1.7, 1.4, 1.1]}}}, "in_rev-vdW-DF2": {"apart": {"cyclo[CH(O)CH2CHCHCHCH]*": "O to 3 Ru; C to 1 Ru (×4)", "H*": "H to 2 Ru", "cyclo[CCHCH2CH(O)CHCH]*": "O to 2 Ru; C to 1 Ru (×2); C to 2 Ru; C to 3 Ru"}, "along_the_path": {"before": {"eV_against_the_top_on_the_structures_mesh": -0.63, "parting_C8–H9_Å": 1.1, "bonded": "O to 2 Ru; C to 1 Ru (×3); C to 2 Ru"}, "top": {"eV_against_the_top_on_the_structures_mesh": 0.0, "parting_C8–H9_Å": 1.63, "bonded": "O to 2 Ru; C to 1 Ru (×3); C to 2 Ru; H to 1 Ru"}, "after": {"eV_against_the_top_on_the_structures_mesh": -0.55, "parting_C8–H9_Å": 2.68, "bonded": "O to 2 Ru; C to 1 Ru (×3); C to 2 Ru; H to 2 Ru"}}, "at_the_top": {"bonds_to_the_slab_Å": {"O1–Ru(s)": [2.09, 2.21], "C4–Ru(s)": [2.23], "C6–Ru(s)": [2.16], "C8–Ru(s)": [2.04, 2.37], "H9–Ru(s)": [1.69], "C10–Ru(s)": [2.23]}, "own_bonds_Å": {"O1–C2": 1.45, "C2–C4": 1.51, "C4–C6": 1.42, "C6–C8": 1.45, "C8–C10": 1.44, "C2–C12": 1.54, "C10–C12": 1.52}, "bader_charge_e": -0.93, "bader_charges_e": {"O1": -0.97, "C2": 0.48, "C4": -0.14, "C6": -0.12, "C8": -0.22, "C10": -0.13, "C12": 0.04}, "work_function_eV": {"clean": 4.87, "with_it": 4.36}, "d_band_centre_of_the_bonded_atoms_when_clean_eV": -1.43, "largest_move_of_a_slab_atom_Å": 0.14, "wavenumbers_cm-1": "895i 88 149 161 223 288 343 377 391 421 478 508 517 566 647 686 767 785 842 859 899 931 959 975 1053 1112 1170 1195 1245 1264 1307 1340 1345 1383 1401 1722 2882 2900 2965 2980 3033 3064", "structure_Å": "O1 0.00 0.00 1.20; C2 -0.16 -0.96 2.27; H3 -0.11 -0.35 3.20; C4 -1.53 -1.59 2.18; H5 -2.37 -1.00 2.58; C6 -1.69 -3.00 2.09; H7 -2.63 -3.49 2.34; C8 -0.60 -3.77 1.52; H9 -0.66 -5.40 1.61; C10 0.75 -3.26 1.51; H11 1.55 -4.00 1.59; C12 0.98 -1.99 2.31; H13 1.13 -2.27 3.37; H14 1.92 -1.49 1.99; Ru(s) 0.36 -0.68 -0.75; Ru(s) -1.81 0.44 0.01; Ru(s) -1.70 -2.27 0.05; Ru(s) -1.24 -5.04 0.06; Ru(s) 0.67 -3.35 -0.71"}}, "run_times": ["a search for a fragment's poses with the learned potential PET-MAD (94 atoms): 731 s on 16 vCPUs (AMD EPYC).", "a search for a step's saddles with the learned potential PET-MAD (94 atoms): 986 s on 16 vCPUs (AMD EPYC).", "rev-vdW-DF2 search for a saddle and its ends in our DFT code, with the learned potential PET-MAD choosing the steps, 2 runs (94 atoms): 762 to 3,498 s each on 16 vCPUs (AMD EPYC).", "rev-vdW-DF2 relaxation of a slab in our DFT code (80 atoms): 45 s on 16 vCPUs (AMD EPYC).", "rev-vdW-DF2 single point on a slab in our DFT code, with a search for lower electronic states, 3 runs (80 to 94 atoms): 31 to 1,604 s each on 16 vCPUs (AMD EPYC, Intel Xeon).", "r²SCAN+rVV10 single point on a slab in our DFT code, with a search for lower electronic states, 2 runs (80 to 94 atoms): 170 to 354 s each on 16 vCPUs (AMD EPYC, Intel Xeon).", "optB88-vdW single point on a slab in our DFT code, with a search for lower electronic states, 2 runs (80 to 94 atoms): 45 to 95 s each on 16 vCPUs (AMD EPYC).", "RPBE single point on a slab in our DFT code, with a search for lower electronic states, 2 runs (80 to 94 atoms): 39 to 128 s each on 16 vCPUs (AMD EPYC, Intel Xeon).", "searches for saddles and their ends with a learned potential, and not DFT (94 atoms): 27 s on one shared H100.", "rev-vdW-DF2 force constants of an adsorbate by finite differences in our DFT code, 3 runs (94 atoms): 862 to 1,914 s each on 16 vCPUs (AMD EPYC, Intel Xeon)."]}